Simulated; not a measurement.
{"formula": "NiTcO5", "space_group": "C2/c", "property": "magnetic ground state among collinear orders", "method": {"name": "r²SCAN+U (U = 2.4 eV on Ni)", "program": "dft", "known_error": "On oxides and halides with a U in our tests, it told rightly whether a magnet has a net moment or is an antiferromagnet in 158 of 184, missed measured ordered moments by 0.3 μB on average, and gave an order to 10 of 11 that really have none. Its competing phases and elements may have used any of our builds. Put on one zero, their energies agreed within 0.13 meV per atom in nine of ten, but about one magnetic run in fifty ended in another state."}, "notes": ["The moments are spins alone, and a site's is that within a sphere whose radius is about 0.4 of its atom's shortest bond.", "A label such as O1 counts that element's sites, in the structure's order.", "In our tests on oxides, the gap in r²SCAN with a U missed measured ones by 0.5 eV on average, and was about as often too wide as too narrow."], "caution": "Some of these results are doubtful; see the notes after them.", "values": {"magnetic_order": "antiferromagnetic", "kind_of_order_is_decided_in_this_method": true, "net_moment_μB_per_formula_unit": 0.0, "site_moments_μB": {"Ni": [1.72, -1.72], "O1": [0.82, -0.82]}, "list_of_orders": [{"order": "the ground state's order (spins opposed in none of the Ni–Ni pairs at 3.59 Å and all at 5.69 Å)", "energy_meV_per_magnetic_atom": -13.2}, {"order": "spins opposed in none of the Ni–Ni pairs at 3.59 Å and half at 5.69 Å", "energy_meV_per_magnetic_atom": -6.2}, {"order": "parallel spins", "energy_meV_per_magnetic_atom": 0}, {"order": "spins opposed in half of the Ni–Ni pairs at 3.59 Å and all at 5.69 Å", "energy_meV_per_magnetic_atom": 7.1}, {"order": "spins opposed in all of the Ni–Ni pairs at 3.59 Å and none at 5.69 Å", "energy_meV_per_magnetic_atom": 42}]}, "structure": {"cell": {"a": 6.93, "b": 9.024, "c": 7.183, "beta": 111.94}, "sites": [["Ni", "4a", 0, 0, 0], ["Tc", "4e", 0, 0.3261, 0.25], ["O", "4e", 0, 0.9296, 0.25], ["O", "8f", 0.1032, 0.2133, 0.1204], ["O", "8f", 0.1929, 0.4342, 0.4168]], "relaxed_in": "r²SCAN+U (U = 2.4 eV on Ni)", "starting_structure": "a calculated one from the Alexandria database"}, "ground_state": {"method": "r²SCAN+U", "program": "dft", "energy_above_hull_meV_per_atom": 175}, "notes_on_the_results": {"notes": ["By their coarse meshes of k-points, the list's energies can be several meV off.", "Spins are parallel out to 3.59 Å, and opposed in all of the Ni–Ni pairs at 5.69 Å and in all at 6.00 Å. The spins form alternating (010) layers, 4.5 Å apart. The pairs that O bridges at over 140° are Ni–O–Ni at 3.59 Å (141°), all parallel.", "This is the lowest state found from ten collinear starts. The list's distances and energies, per Ni, are from rougher runs with fewer k-points, on the structure relaxed from parallel spins. With the full k-points, and relaxed only where that promised a gain, this state lies 13.2 meV per Ni below parallel spins. Relaxing this order promised next to no gain, so its structure is the one to which the parallel start relaxed. The list leaves out further states, from +8.6 up."]}}